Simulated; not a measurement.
{"formula": "FrV(PO4)2", "space_group": "C2/m", "property": "phonon spectrum", "method": {"name": "harmonic phonons by finite displacements in r²SCAN+U", "program": "Our DFT code for the forces and phonopy 4.13 for the interpolation, with our own scripts for the force constants and sums", "known_error": "In our tests of r²SCAN, 11 of 136 crystals with a measured structure had an imaginary mode, and in 7 crystals whose lowest mode was at 20i to 73i cm⁻¹, VASP's lay within 9 cm⁻¹ of it."}, "notes": ["The force constants are from frozen waves at 6 distinct wavevectors, on a superlattice that is at least 9 Å across.", "The LO–TO splitting is from Born charges and ε∞ found by perturbation theory in our DFT code with r²SCAN+U.", "The optical frequencies at Γ are without the shift of the longitudinal modes.", "The zone's boundary is listed only where a wave doubles the cell.", "A negative frequency is an imaginary one.", "Wavevectors q are in the reciprocal axes of the conventional cell.", "The vibrations are calculated without spin–orbit coupling, which can shift them with such heavy atoms.", "The remaining notes are on the crystal's structure and ground state.", "Nearly all the compounds of Fr from which the hull is built are copies of like elements' compounds, so a missing competing phase is likelier than usual.", "In our tests on oxides, the gap in r²SCAN with a U missed measured ones by 0.5 eV on average, and was about as often too wide as too narrow."], "caution": "Some of these results are doubtful; see the notes after them.", "structure": {"cell": {"a": 8.251, "b": 5.124, "c": 9.027, "beta": 95.02}, "sites": [["Fr", "2a", 0, 0, 0], ["V", "2c", 0, 0, 0.5], ["P", "4i", 0.3665, 0, 0.6761], ["O", "4i", 0.2176, 0, 0.557], ["O", "4i", 0.3212, 0, 0.8314], ["O", "8j", 0.0298, 0.2573, 0.3572]], "relaxed_in": "r²SCAN+U (U = 1 eV on V)", "starting_structure": "a guess, made by putting other elements into another crystal's structure, with its cell estimated from like compounds, by learned potentials and a fit to DFT's volumes"}, "values": {"has_imaginary_modes": true, "most_imaginary_frequency_cm-1": -56, "most_imaginary_at": "q = (1, 0, 1/2)", "highest_frequency_cm-1": 1240, "optical_frequencies_at_gamma_cm-1": [19, 49, 54, 66, 154, 164, 169, 189, 219, 219, 233, 244, 291, 352, 379, 388, 423, 441, 473, 490, 518, 558, 593, 602, 638, 855, 864, 867, 871, 1011, 1044, 1195, 1238], "highest_longitudinal_frequency_at_gamma_cm-1": 1239, "frequencies_at_zone_boundary_cm-1": {"q = (1, 0, 1/2)": [-56, 43, 43, 51, 89, 110, 123, 160, 193, 199, 215, 229, 256, 285, 301, 314, 318, 354, 363, 409, 452, 462, 525, 534, 553, 598, 607, 666, 861, 866, 874, 996, 1007, 1101, 1199, 1206], "q = (1, 0, 0)": [-54, 41, 42, 49, 79, 110, 136, 158, 190, 201, 212, 229, 256, 286, 300, 316, 318, 354, 363, 414, 446, 461, 522, 534, 554, 598, 612, 664, 861, 866, 874, 998, 1006, 1104, 1197, 1207], "q = (0, 0, 1/2)": [-23, 35, 38, 41, 44, 58, 59, 154, 164, 171, 193, 216, 216, 235, 245, 291, 352, 383, 389, 423, 441, 480, 508, 518, 557, 594, 602, 647, 856, 864, 867, 871, 1028, 1044, 1237, 1238], "q = (1/2, 1/2, 0)": [33, 43, 49, 62, 97, 135, 138, 166, 182, 217, 226, 246, 252, 255, 280, 313, 330, 369, 377, 398, 446, 450, 475, 555, 575, 609, 612, 642, 846, 877, 900, 996, 1000, 1118, 1199, 1199], "q = (1/2, 1/2, 1/2)": [38, 46, 52, 67, 97, 136, 136, 164, 182, 218, 218, 249, 252, 253, 281, 312, 330, 368, 378, 398, 446, 451, 474, 556, 571, 611, 613, 642, 846, 877, 901, 996, 999, 1115, 1197, 1201]}, "dispersion_cm-1": {"(ζ, 0, 0)": {"ζ = 0": [0, 0, 0, 19, 49, 54, 66, 154, 164, 169, 192, 219, 219, 244, 291, 352, 378, 388, 416, 423, 441, 476, 518, 533, 558, 593, 602, 644, 864, 867, 871, 1008, 1044, 1048, 1197, 1238], "ζ = 1/2*": [-72, 30, 37, 43, 58, 60, 103, 171, 174, 201, 212, 217, 241, 252, 306, 310, 362, 374, 376, 406, 452, 469, 500, 533, 548, 602, 621, 671, 862, 864, 873, 1008, 1014, 1094, 1198, 1223], "ζ = 1": [-54, 41, 42, 49, 79, 110, 136, 158, 190, 201, 212, 229, 256, 286, 300, 316, 318, 354, 363, 414, 446, 461, 522, 534, 554, 598, 612, 664, 861, 866, 874, 998, 1006, 1104, 1197, 1207]}, "(0, ζ, 0)": {"ζ = 0": [0, 0, 0, 19, 49, 54, 66, 154, 164, 181, 189, 219, 219, 233, 275, 352, 379, 379, 423, 441, 473, 478, 490, 518, 558, 599, 602, 638, 855, 867, 871, 1011, 1044, 1051, 1195, 1238], "ζ = 1/2*": [-27, 44, 47, 47, 123, 132, 171, 181, 186, 220, 222, 224, 254, 273, 282, 317, 347, 359, 396, 398, 419, 448, 467, 544, 577, 600, 618, 643, 860, 865, 901, 995, 1010, 1106, 1194, 1204], "ζ = 1": [-54, 41, 42, 49, 79, 110, 136, 158, 190, 201, 212, 229, 256, 286, 300, 316, 318, 354, 363, 414, 446, 461, 522, 534, 554, 598, 612, 664, 861, 866, 874, 998, 1006, 1104, 1197, 1207]}, "(0, 0, ζ)": {"ζ = 0": [0, 0, 0, 19, 49, 54, 87, 154, 164, 169, 189, 219, 219, 234, 244, 291, 352, 383, 388, 423, 441, 480, 508, 518, 558, 593, 602, 647, 857, 864, 867, 871, 1028, 1044, 1236, 1238], "ζ = 1/4*": [-18, 20, 31, 31, 46, 51, 79, 154, 164, 170, 191, 217, 217, 235, 244, 291, 352, 383, 388, 423, 441, 480, 508, 518, 558, 594, 602, 647, 856, 864, 867, 871, 1028, 1044, 1237, 1238], "ζ = 1/2": [-23, 35, 38, 41, 44, 58, 59, 154, 164, 171, 193, 216, 216, 235, 245, 291, 352, 383, 389, 423, 441, 480, 508, 518, 557, 594, 602, 647, 856, 864, 867, 871, 1028, 1044, 1237, 1238]}}, "density_of_states": {"bin_width_cm-1": 100, "percent_of_modes": [13, 12, 16, 11, 10, 7, 7, 0, 8, 3, 5, 4, 3], "percent_imaginary": 1.0}, "mean_frequency_cm-1": null, "zero_point_energy_meV_per_atom": null, "vibrational_entropy_J_per_K_mol_atoms": null, "isochoric_heat_capacity_J_per_K_mol_atoms": null}, "ground_state": {"method": "r²SCAN+U", "program": "our DFT code", "energy_above_hull_meV_per_atom": 21, "magnetic_order": "none"}, "notes_on_the_results": {"notes": ["There are imaginary modes at 3 of the 6 wavevectors that were calculated. The lowest calculated mode is 56i cm⁻¹ at q = (1, 0, 1/2). It has 96% of its kinetic energy on O. O moves furthest. So the crystal would distort at 0 K, unless zero-point motion prevents it. Heat can make such a structure stable, which harmonic phonons can't show. The interpolation between the waves goes down to 72i cm⁻¹, which may be its own error.", "The sums over the modes don't count as values, since they need every mode to be real. With every imaginary mode, which is 1.0% of all, taken as a real one of the same size, the sums over the zone give a mean frequency of 461 cm⁻¹, a zero-point energy of 85.7 meV per atom, and at 298 K an entropy of 20.1 and a heat capacity of 16.8 J/(K·mol of atoms). The lowest gap in the spectrum runs from 672 to 846 cm⁻¹.", "The dispersion's lines are in the reciprocal axes of the conventional cell, and run from Γ up to the wave that doubles the primitive cell. A point with * is interpolated, which is least sure for the lowest branches, and can make a real mode imaginary. At ζ = 0 the longitudinal modes have their shift for that direction. On a superlattice under 10 Å across, a low mode with * can be off by half or more, as one was in our test of HfVGe. A mode with * that lies below the lowest calculated one may be the interpolation's own error. Here the interpolation may well make the lowest modes too soft."]}, "run_times": {"this_property": ["Our DFT code, r²SCAN+U single point, 27 runs (12 atoms, 128 k-points): 51 s to 2.0 min each on 4 vCPUs (Intel Xeon), summing to 49 min.", "Our DFT code, r²SCAN+U single point, 74 runs (24 atoms, 64 k-points): 24 s to 3.5 min each on 16 vCPUs, summing to 76 min.", "Our DFT code, r²SCAN+U DFPT permittivity and Born charges with their ground state (12 atoms, 128 k-points, 256-point k-mesh for the field's response in a reduced basis, 1,080-point k-mesh for the sum of the electric susceptibility): 5.5 min on 16 vCPUs (Intel Xeon).", "phonopy, phonon spectrum and thermal properties from given force constants (12 atoms): 5 s on 4 vCPUs (AMD EPYC).", "phonopy, phonon density of states from given force constants (12 atoms): 3 s on 4 vCPUs (AMD EPYC).", "phonopy, phonon dispersion from given force constants (12 atoms): 2 s on 4 vCPUs (AMD EPYC).", "Together these used 25 vCPU-hours."]}}